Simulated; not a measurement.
{"series": "Exchange of hydroxide, oxide or water for H₂O₂, to give Ge(IV) with 1 × peroxide, at a net charge of q", "what_changes": "the net charge q, by protons", "about": "These values are gathered from the members' own records, and the series may have further members that aren't given here. A pair of members is compared in the methods that have both. The methods disagree on it if two put it in opposite orders, each by more than any stated margin, and it's otherwise too close to tell if one is within that margin. Signs are counted likewise. A percentage is null where the mean size is within the margin. Agreement between methods doesn't show that they're right.", "quantities": [{"quantity": "log₁₀ K of exchange, with 12 outer waters", "methods_and_checks": ["Single points in def2-TZVPD and SMD water, with any CCSD(T) in a local approximation (DLPNO) and near its basis limit, on B3LYP-D4's structures and vibrations of the lowest forms that a learned potential proposed, at 25 °C. Any CCSD(T) has ωB97M-V's outer waters. All methods share their arrangements, which scatter by about 6 kJ/mol a solute, so small differences between members may be chance. We found too few measured constants of this sort to check it. As a rough guide, this is the check of our binding constants. Against 553 binding constants that were measured, or follow from measured constants, ωB97M-V's values with 12 outer waters were 2.5 powers of ten off on average (50% of their mean size), with a mean error of +1.8."], "members": [{"member": "q = 0", "note": "[Ge(OH)₄] + H₂O₂ ⇌ [Ge(HO₂)(OH)₃(H₂O)].", "ωB97M-V": -1.7, "PBE0-D3(BJ)": -3.4, "r²SCAN-D4": -1.4, "CCSD(T)": -2.8}, {"member": "q = −1", "note": "[Ge(OH)₅]⁻ + H₂O₂ ⇌ [Ge(HO₂)(OH)₄]⁻ + H₂O.", "ωB97M-V": 1.8, "PBE0-D3(BJ)": 2.2, "r²SCAN-D4": 2.3, "CCSD(T)": 2.1}, {"member": "q = −2", "note": "[Ge(OH)₆]²⁻ + H₂O₂ ⇌ [Ge(HO₂)(OH)₅]²⁻ + H₂O.", "ωB97M-V": 3.3, "PBE0-D3(BJ)": 3.5, "r²SCAN-D4": 3.2, "CCSD(T)": 4.1}], "agreement": {"margin": 0.5, "all methods": {"on_each_member's_sign": {"agree": 3, "disagree": 0}, "on_each_pair's_order": {"agree": 3, "disagree": 0}}, "PBE0-D3(BJ) against ωB97M-V": {"on_each_member's_sign": {"agree": 3, "disagree": 0}, "on_each_pair's_order": {"agree": 3, "disagree": 0}, "mean_difference": -0.367, "mean_absolute_difference_as_percent_of_the_mean_size": 33.8, "mean_absolute_difference_in_changes_between_members_as_percent_of_their_mean_size": 42.0}, "r²SCAN-D4 against ωB97M-V": {"on_each_member's_sign": {"agree": 3, "disagree": 0}, "on_each_pair's_order": {"agree": 3, "disagree": 0}, "mean_difference": 0.233, "mean_absolute_difference_as_percent_of_the_mean_size": 13.2, "mean_absolute_difference_in_changes_between_members_as_percent_of_their_mean_size": 12.0}, "CCSD(T) against ωB97M-V": {"on_each_member's_sign": {"agree": 3, "disagree": 0}, "on_each_pair's_order": {"agree": 3, "disagree": 0}, "mean_difference": 0.0, "mean_absolute_difference_as_percent_of_the_mean_size": 32.4, "mean_absolute_difference_in_changes_between_members_as_percent_of_their_mean_size": 38.0}}}, {"quantity": "log₁₀ K of exchange, with no outer waters", "methods_and_checks": ["Single points in def2-TZVPD and SMD water, with any CCSD(T) in a local approximation (DLPNO) and near its basis limit, on B3LYP-D4's structures and vibrations of the lowest forms that a learned potential proposed, at 25 °C. Each species' form was chosen by ωB97M-V, allowing for outer waters, and so needn't be its lowest without them, or in another method. We found too few measured constants of this sort to check it. As a rough guide, this is the check of our binding constants. Against 553 binding constants that were measured, or follow from measured constants, ωB97M-V's values with no outer waters were 9.3 powers of ten off on average (185% of their mean size), with a mean error of +9.3."], "members": [{"member": "q = 0", "note": "[Ge(OH)₄] + H₂O₂ ⇌ [Ge(HO₂)(OH)₃(H₂O)].", "ωB97M-V": -6.1, "PBE0-D3(BJ)": -7.1, "r²SCAN-D4": -5.3, "LC-ωPBE-D3(BJ)": -7.4, "CCSD(T)": -7.2}, {"member": "q = −1", "note": "[Ge(OH)₅]⁻ + H₂O₂ ⇌ [Ge(HO₂)(OH)₄]⁻ + H₂O.", "ωB97M-V": 1.8, "PBE0-D3(BJ)": 1.6, "r²SCAN-D4": 2.4, "LC-ωPBE-D3(BJ)": 1.5, "CCSD(T)": 2.1}, {"member": "q = −2", "note": "[Ge(OH)₆]²⁻ + H₂O₂ ⇌ [Ge(HO₂)(OH)₅]²⁻ + H₂O.", "ωB97M-V": 3.7, "PBE0-D3(BJ)": 4.1, "r²SCAN-D4": 4.9, "LC-ωPBE-D3(BJ)": 3.6, "CCSD(T)": 4.4}], "agreement": {"margin": 0.5, "all methods": {"on_each_member's_sign": {"agree": 3, "disagree": 0}, "on_each_pair's_order": {"agree": 3, "disagree": 0}}, "PBE0-D3(BJ) against ωB97M-V": {"on_each_member's_sign": {"agree": 3, "disagree": 0}, "on_each_pair's_order": {"agree": 3, "disagree": 0}, "mean_difference": -0.267, "mean_absolute_difference_as_percent_of_the_mean_size": 13.8, "mean_absolute_difference_in_changes_between_members_as_percent_of_their_mean_size": 14.3}, "r²SCAN-D4 against ωB97M-V": {"on_each_member's_sign": {"agree": 3, "disagree": 0}, "on_each_pair's_order": {"agree": 3, "disagree": 0}, "mean_difference": 0.867, "mean_absolute_difference_as_percent_of_the_mean_size": 22.4, "mean_absolute_difference_in_changes_between_members_as_percent_of_their_mean_size": 6.1}, "LC-ωPBE-D3(BJ) against ωB97M-V": {"on_each_member's_sign": {"agree": 3, "disagree": 0}, "on_each_pair's_order": {"agree": 3, "disagree": 0}, "mean_difference": -0.567, "mean_absolute_difference_as_percent_of_the_mean_size": 14.7, "mean_absolute_difference_in_changes_between_members_as_percent_of_their_mean_size": 12.2}, "CCSD(T) against ωB97M-V": {"on_each_member's_sign": {"agree": 3, "disagree": 0}, "on_each_pair's_order": {"agree": 3, "disagree": 0}, "mean_difference": -0.0333, "mean_absolute_difference_as_percent_of_the_mean_size": 18.1, "mean_absolute_difference_in_changes_between_members_as_percent_of_their_mean_size": 18.4}}}, {"quantity": "the product's shortest bond from the centre to that ligand, in Å", "methods_and_checks": ["B3LYP-D4 in C-PCM water, with no outer waters. Each species' form was chosen by ωB97M-V, allowing for outer waters, and so needn't be its lowest without them, or in another method."], "members": [{"member": "q = 0", "note": "In [Ge(HO₂)(OH)₃(H₂O)].", "B3LYP-D4": 1.856}, {"member": "q = −1", "note": "In [Ge(HO₂)(OH)₄]⁻.", "B3LYP-D4": 1.954}, {"member": "q = −2", "note": "In [Ge(HO₂)(OH)₅]²⁻.", "B3LYP-D4": 1.984}]}]}